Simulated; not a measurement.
{"formula": "Pd7Bi2", "space_group": "P4_2/mnm", "property": "optical response and colour of a metal", "method": {"name": "r²SCAN", "program": "dft", "known_error": "In our tests on 21 metals, its reflectance near 633 nm missed the measured one by 4 percentage points in the median, but by 19 to 28 in copper, TiN and AuAl₂, and in an earlier test by 38 in VN."}, "notes": ["The spectrum is that of independent particles, without local fields or spin–orbit coupling. The free electrons' damping isn't calculated, but taken as 0.1 eV. The transitions between bands are smeared by 0.1 eV, and their lifetimes, which would smooth peaks and dips, are left out.", "A reflectance is a flat surface's at normal incidence, and the colour is that of its mirror reflection in daylight. They and ε are means over polarisations. The film is free-standing and has that mean ε, and the sunlight is AM1.5G. The sphere is far smaller than the wavelength, and a value for a range is a mean over photon energy.", "The lowest plasmon is taken as the first energy at which ε₁ rises through zero with an ε₂ under 2, or under 5 if that zero is sharp."], "structure": {"cell": {"a": 8.527, "c": 4.205}, "sites": [["Pd", "2a", 0, 0, 0], ["Pd", "4f", 0.34, 0.34, 0], ["Pd", "8i", 0.0032, 0.337, 0], ["Bi", "4g", 0.3251, 0.6749, 0]], "relaxed_in": "r²SCAN", "starting_structure": "a guess, made by putting other elements into another crystal's structure, and relaxing or resizing it with learned potentials"}, "values": {"unscreened_plasma_energy_of_free_electrons_eV": 3.53, "least_unscreened_plasma_energy_over_polarisations_eV": 3.47, "polarisation_of_plasmon_and_onset": "none, as they are those of the mean ε", "lowest_plasmon_eV": null, "interband_onset_eV": null, "reflectance_percent": {"450 nm": 56, "550 nm": 59, "633 nm": 62, "650 nm": 63}, "permittivity_at_633_nm": {"ε1": -7.6, "ε2": 21}, "interband_ε2": {"0.5 eV": 107, "0.75 eV": 68, "1 eV": 42, "1.25 eV": 33, "1.5 eV": 28, "2 eV": 20, "3 eV": 11, "5 eV": 7.7}, "plasmonic_quality_−ε1/ε2_at_633_nm": 0.36, "colour_CIELAB": {"L*": 82, "a*": 1, "b*": 3, "C*": 3}, "sunlight_absorbed_by_an_opaque_piece_percent": 36, "daylight_through_a_10_nm_film_percent": 23, "width_of_hyperbolic_range_eV": 0.0, "absorption_of_a_small_sphere_in_water_um2_per_um3": {"400 to 700 nm": 17, "700 to 1350 nm": 4.5}, "mean_interband_ε2_from_800_to_2500_nm": 52}, "ground_state": {"method": "r²SCAN", "program": "dft", "energy_above_hull_meV_per_atom": 3, "magnetic_order": "none"}, "notes_on_the_results": {"notes": ["The free electrons' plasma energy is 3.53 eV (3.6 across c and 3.5 along c). The mean ε₁ first rises through zero at 8.14 eV, but with an ε₂ of 3.2 that is too damped to count as a plasmon. With such a loss a zero counts only if its width is under a fifth of its energy, and this one's width is more than that energy. The mean ε has no plasmon up to 24 eV.", "The mean ε₂ of the transitions between bands is already over 1 at 0.3 eV, the lowest energy that is looked at, so no onset is given.", "At 633 nm, depending on the polarisation, it reflects 64% across c and 59% along c, a contrast of 5 points.", "The absorption of a small sphere of it in water has no strong, clear peak between 0.5 and 5 eV, but rises to 63 μm² per μm³ by 5 eV. The sphere's plasmon needs ε₁ near −3.5 and a small ε₂.", "From 4.59 eV to 5.08 eV, ε₁ is negative for one polarisation and positive for another, and that is the widest of several such stretches. But to count as hyperbolic it has to be larger in size than ε₂ in both, and no such range is 0.05 eV wide. Within that stretch it comes nearest at 5.00 eV, where ε is −2.0 + 7.8i across c and 0.31 + 7.5i along c."]}, "run_times": {"this_property": ["r²SCAN single point with independent-particle optics (18 atoms, 192 k-points, 96-point k-mesh for the optics, 321 bands, k·p interpolation between the k-points): 6.7 min on 4 vCPUs (Intel Xeon)."]}}